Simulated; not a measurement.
{"formula": "Nb2MoMn", "space_group": "Fm-3m", "property": "Bader charges", "method": {"name": "r²SCAN, with Bader's analysis of the density", "program": "our DFT code", "known_error": "In our tests on over 100 crystals, our DFT code's and VASP's mean charges of an element differed by 0.01 e in the median, and by about 0.3 e at most, in perchlorates, where our DFT code's match a calculation with all the electrons."}, "notes": ["A Bader charge is not an oxidation state: in a salt it's usually smaller, and in an alloy it also counts how the atoms share the space.", "Our own script averages the atoms' charges, and gives any maximum of the density on a bond between two like atoms of a non-metal or metalloid to those atoms.", "Electrons between the atoms, as in an electride, count as an atom's unless the density has a maximum there.", "The remaining notes are on the crystal's structure and ground state.", "r²SCAN can give a metal moments that are too large, or that the real one lacks, and can choose the wrong order."], "values": {"mean_charges_e": {"Nb": 0.62, "Mo": -0.71, "Mn": -0.52}, "mean_basin_volumes_Å3": {"Nb": 15.0, "Mo": 18.2, "Mn": 14.6}}, "structure": {"cell": {"a": 6.307}, "sites": [["Nb", "8c", 0.25, 0.25, 0.25], ["Mo", "4a", 0, 0, 0], ["Mn", "4b", 0.5, 0.5, 0.5]], "relaxed_in": "r²SCAN", "starting_structure": "a calculated one from the Alexandria database"}, "ground_state": {"method": "r²SCAN", "program": "our DFT code", "energy_above_hull_meV_per_atom": 72, "magnetic_order": "ferromagnetic"}, "run_times": {"this_property": ["Our DFT code, r²SCAN single point with Bader charges (4 atoms, 15×15×15 k-mesh, spin-polarised): 33 s on 4 vCPUs (AMD EPYC)."]}}